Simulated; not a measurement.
{"formula": "CuCoO2", "space_group": "R-3m", "property": "phonon spectrum", "method": {"name": "harmonic phonons by finite displacements in r²SCAN+U", "program": "The DFT code for the forces and phonopy 4.13 for the interpolation, with our own scripts for the force constants and sums", "known_error": "In our tests of r²SCAN on insulators without moments, the highest optical frequency at Γ, without any longitudinal shift, was typically 1.3% from the measured one (91 crystals) and the entropy at 298 K 1.2% (62), with nine in ten within about 6 and 4%, but one soft polar mode was 30% too low."}, "notes": ["The force constants are from frozen waves at 8 distinct wavevectors, on a superlattice that is at least 11 Å across.", "The LO–TO splitting is from Born charges and ε∞ found by perturbation theory with r²SCAN+U.", "The optical frequencies at Γ are without the shift of the longitudinal modes.", "The sums over the modes are given whether or not the crystal survives to each temperature, and leave out anharmonicity and thermal expansion.", "An instability between the calculated wavevectors could be missed, as could a weak one to a uniform strain.", "The Debye temperature is that of a Debye spectrum with the same mean frequency, and can lie far from the usual one, which rests on the sound waves.", "The dispersion's lines are in the reciprocal axes of the conventional cell, and run from Γ up to the wave that doubles the primitive cell. A point with * is interpolated, which is least sure for the lowest branches, and can make a real mode imaginary. At ζ = 0 the longitudinal modes have their shift for that direction.", "Wavevectors q are in the reciprocal axes of the conventional cell.", "The remaining notes are on the crystal's structure and ground state.", "r²SCAN+U puts Cu's and Ag's filled d levels too high, so such a compound's gap is typically 0.8 to 1.5 eV too narrow, and can close."], "caution": "The crystal's structure or ground state is in some doubt; see the notes after the results.", "structure": {"cell": {"a": 2.837, "c": 16.887}, "sites": [["Cu", "3a", 0, 0, 0], ["Co", "3b", 0, 0, 0.5], ["O", "6c", 0, 0, 0.1088]], "relaxed_in": "r²SCAN+U (U = 2.3 eV on Co)", "starting_structure": "a guess, made by putting other elements into another crystal's structure, and relaxing or resizing it with learned potentials"}, "values": {"has_imaginary_modes": false, "highest_frequency_cm-1": 766, "optical_frequencies_at_gamma_cm-1": [146, 146, 385, 513, 513, 618, 618, 716, 741], "highest_longitudinal_frequency_at_gamma_cm-1": 766, "frequencies_at_zone_boundary_cm-1": {"q = (0, 0, 3/2)": [60, 60, 113, 113, 257, 263, 529, 529, 604, 604, 741, 749], "q = (0, 1/2, 1)": [108, 117, 228, 294, 332, 448, 494, 554, 567, 586, 646, 722], "q = (1/2, 0, 1/2)": [115, 119, 237, 289, 302, 441, 514, 550, 567, 579, 682, 690]}, "dispersion_cm-1": {"(ζ, 0, 0)": {"ζ = 0": [0, 0, 0, 146, 146, 385, 513, 513, 618, 677, 716, 741], "ζ = 3/8*": [114, 116, 184, 263, 337, 394, 520, 535, 573, 611, 679, 703], "ζ = 3/4": [108, 115, 187, 200, 274, 325, 538, 542, 571, 630, 693, 726], "ζ = 9/8*": [84, 101, 138, 152, 192, 323, 530, 531, 599, 630, 717, 743], "ζ = 3/2": [108, 117, 228, 294, 332, 448, 494, 554, 567, 586, 646, 722]}, "(ζ, ζ, 0)": {"ζ = 0": [0, 0, 0, 146, 146, 385, 513, 513, 618, 677, 716, 741], "ζ = 1/6*": [102, 118, 134, 234, 318, 351, 522, 539, 581, 637, 694, 702], "ζ = 1/4": [111, 117, 206, 321, 325, 404, 505, 556, 574, 603, 673, 684], "ζ = 1/3*": [110, 116, 242, 301, 395, 397, 490, 568, 573, 596, 649, 688], "ζ = 1/2": [108, 117, 228, 294, 332, 448, 494, 554, 567, 586, 646, 722]}, "(0, 0, ζ)": {"ζ = 0": [0, 0, 0, 146, 146, 386, 513, 513, 618, 618, 716, 766], "ζ = 3/8*": [18, 18, 70, 142, 142, 377, 515, 515, 616, 616, 719, 765], "ζ = 3/4*": [36, 36, 132, 132, 137, 351, 520, 520, 611, 611, 726, 761], "ζ = 9/8*": [52, 52, 119, 119, 201, 311, 526, 526, 606, 606, 735, 754], "ζ = 3/2": [60, 60, 113, 113, 257, 263, 529, 529, 604, 604, 741, 749]}}, "density_of_states": {"bin_width_cm-1": 40, "percent_of_modes": [0, 1, 16, 2, 3, 6, 4, 7, 5, 2, 3, 0, 5, 11, 12, 4, 6, 9, 3, 0]}, "mean_frequency_cm-1": 416, "mean_frequency_by_element_cm-1": {"Cu": 177, "Co": 359, "O": 563}, "debye_temperature_of_the_mean_frequency_K": 797, "widest_gap_cm-1": 41, "branch_groups": [{"branches": 6, "range_cm-1": [0, 449], "kinetic_energy_percent": {"Cu": 48, "Co": 39, "O": 12}}, {"branches": 6, "range_cm-1": [490, 766], "kinetic_energy_percent": {"O": 88, "Co": 11}}], "zero_point_energy_meV_per_atom": 77.3, "vibrational_free_energy_meV_per_atom": {"50 K": 77, "100 K": 76, "200 K": 68, "298 K": 55, "600 K": -22, "1000 K": -176}, "vibrational_entropy_J_per_K_mol_atoms": {"50 K": 1.0, "100 K": 4.0, "200 K": 10.5, "298 K": 16.6, "600 K": 30.9, "1000 K": 42.9}, "isochoric_heat_capacity_J_per_K_mol_atoms": {"50 K": 2.5, "100 K": 6.4, "200 K": 13.1, "298 K": 17.6, "600 K": 22.6, "1000 K": 24.0}, "isochoric_specific_heat_at_298_K_J_per_g_K": 0.455, "mean_on_site_force_constant_N_per_m": {"Cu": 177, "Co": 521, "O": 317}, "rms_displacement_along_one_axis_at_298_K_Å": {"Cu": 0.086, "Co": 0.051, "O": 0.062}, "rms_displacement_along_one_axis_at_0_K_Å": {"Cu": 0.044, "Co": 0.032, "O": 0.047}, "rms_displacement_by_axis_at_298_K_Å": {"Cu": {"c": 0.055, "perpendicular to c": 0.098}, "Co": {"c": 0.052, "perpendicular to c": 0.05}, "O": {"c": 0.059, "perpendicular to c": 0.064}}}, "ground_state": {"method": "r²SCAN+U", "program": "dft", "energy_above_hull_meV_per_atom": 0, "magnetic_order": "none"}, "notes_on_the_results": {"notes": ["The zone's boundary is listed only where a wave doubles the cell. The softest mode there has 67% of its kinetic energy on Co and 33% on O, and moves the atoms mostly perpendicular to c.", "The remaining notes are on the crystal's structure and ground state.", "The crystal's relaxation began in space group C2/m with 4 atoms in the primitive cell, and ended within 0.03 Å of the higher symmetry of space group R-3m.", "One compound that might be among its lowest competing phases, Cu₅Co₁₉O₃₂ (structure by analogy, space group R3m, with 56 atoms in its primitive cell), went uncalculated, so the energy above the hull may be too low."]}, "run_times": {"this_property": ["r²SCAN+U single point, 19 runs: from 8 s (4 atoms, 800 k-points) to 32 s (8 atoms, 400 k-points) on 4 vCPUs (AMD EPYC), summing to 8.3 min.", "r²SCAN+U single point, 15 runs (16 atoms, 200 k-points): 18 to 24 s each on 16 vCPUs (AMD EPYC), summing to 5.2 min.", "r²SCAN+U DFPT permittivity and Born charges with their ground state (4 atoms, 400 k-points, further k-points of its own for the field's response): 17 s on 4 vCPUs (AMD EPYC).", "phonopy, phonon spectrum and thermal properties from given force constants (4 atoms): 3 s on 4 vCPUs (AMD EPYC).", "phonopy, phonon density of states from given force constants (4 atoms): 3 s on 4 vCPUs (AMD EPYC).", "phonopy, phonon dispersion from given force constants (4 atoms): 2 s on 4 vCPUs (AMD EPYC).", "Together these used 2.0 vCPU-hours."]}}